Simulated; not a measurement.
{"formula": "Mg4InGa5", "space_group": "P4/mmm", "property": "optical response and colour of a metal", "method": {"name": "r²SCAN", "program": "dft", "known_error": "In our tests on 21 metals, its reflectance near 633 nm missed the measured one by 4 percentage points in the median, but by 19 to 28 in copper, TiN and AuAl₂, and in an earlier test by 38 in VN."}, "notes": ["The spectrum is that of independent particles, without local fields or spin–orbit coupling. The free electrons' damping isn't calculated, but taken as 0.1 eV. The transitions between bands are smeared by 0.1 eV, and their lifetimes, which would smooth peaks and dips, are left out.", "A reflectance is a flat surface's at normal incidence, and the colour is that of its mirror reflection in daylight. They and ε are means over polarisations. The film is free-standing and has that mean ε, and the sunlight is AM1.5G. The sphere is far smaller than the wavelength, and a value for a range is a mean over photon energy. The dip is the lowest clear local minimum from 390 to 750 nm, and its place is only rough.", "The lowest plasmon is taken as the first energy at which ε₁ rises through zero with an ε₂ under 2, or under 5 if that zero is sharp. The strongest peak of energy loss can lie far higher. Over 8 eV ε₁ often grazes zero, so the plasmon can be many eV wide, and another zero could have counted. Its energy hasn't been tested against measurement."], "structure": {"cell": {"a": 3.09, "c": 20.159}, "sites": [["Mg", "2g", 0, 0, 0.2104], ["Mg", "2g", 0, 0, 0.4029], ["In", "1a", 0, 0, 0], ["Ga", "1d", 0.5, 0.5, 0.5], ["Ga", "2h", 0.5, 0.5, 0.1122], ["Ga", "2h", 0.5, 0.5, 0.3064]], "relaxed_in": "r²SCAN", "starting_structure": "a calculated one from the Alexandria database"}, "values": {"unscreened_plasma_energy_of_free_electrons_eV": 8.61, "least_unscreened_plasma_energy_over_polarisations_eV": 7.42, "polarisation_of_plasmon_and_onset": "across c", "lowest_plasmon_eV": 12.88, "interband_onset_eV": null, "reflectance_percent": {"450 nm": 86, "550 nm": 83, "633 nm": 85, "650 nm": 86}, "permittivity_at_633_nm": {"ε1": -33, "ε2": 22}, "dip_in_reflectance": {"wavelength_nm": 580, "reflectance_percent": 80}, "interband_ε2": {"0.5 eV": 129, "0.75 eV": 66, "1 eV": 42, "1.25 eV": 27, "1.5 eV": 26, "2 eV": 20, "3 eV": 6.9, "5 eV": 1.8}, "plasmonic_quality_−ε1/ε2_at_633_nm": 1.5, "colour_CIELAB": {"L*": 93, "a*": 0, "b*": -2, "C*": 2}, "sunlight_absorbed_by_an_opaque_piece_percent": 14, "daylight_through_a_10_nm_film_percent": 13, "width_of_hyperbolic_range_eV": 0.0, "absorption_of_a_small_sphere_in_water_um2_per_um3": {"400 to 700 nm": 5.9, "700 to 1350 nm": 1.3}, "mean_interband_ε2_from_800_to_2500_nm": 50}, "ground_state": {"method": "r²SCAN", "program": "dft", "energy_above_hull_meV_per_atom": 87, "magnetic_order": "none"}, "notes_on_the_results": {"notes": ["The free electrons' plasma energy is 8.61 eV (9.2 across c and 7.4 along c). The plasmon is given for light polarised across c, where the crystal conducts best. With the transitions between bands, the lowest plasmon lies at 12.88 eV, where that polarisation's ε₁ rises through zero and ε₂, with the free electrons' part, is 0.07.", "For light polarised across c, the ε₂ of the transitions between bands is already over 1 at 0.3 eV, the lowest energy that is looked at, so no onset is given. A clear window, in which it stays under 1 just above the plasmon, is looked for only where the plasmon lies under 5 eV.", "At 633 nm, depending on the polarisation, it reflects 87% across c and 83% along c, a contrast of 4 points.", "Between 0.5 and 5 eV, a small sphere of it in water absorbs with its most prominent peak at 3.32 eV, where its cross-section for each volume is 19 μm² per μm³ and ε is −9.5 + 8.8i for the polarisation that absorbs most. By 5 eV that cross-section has risen further, to 64. The sphere's plasmon needs ε₁ near −3.5 and a small ε₂.", "From 1.48 eV to 1.53 eV, ε₁ is negative for one polarisation and positive for another. But to count as hyperbolic it has to be larger in size than ε₂ in both, and no such range is 0.05 eV wide. Within that stretch it comes nearest at 1.52 eV, where ε is −58 + 18i across c and 1.3 + 52i along c."]}, "run_times": {"this_property": ["r²SCAN single point with independent-particle optics (10 atoms, 392 k-points, 119 bands, k·p interpolation between the k-points): 2.8 min on 4 vCPUs (AMD EPYC)."]}}